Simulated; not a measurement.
{"fragment": "CH2CHOH", "formula": "C2H4O", "face": "Cu(111)", "about": "Part of a network of reactions for the thermal atomic layer deposition of Cu on itself. The slab was cut from the crystal at rev-vdW-DF2's lattice (a = 3.608 Å), and is 6.2 Å thick, with its lowest 50% of atoms held. In rev-vdW-DF2's tests of this slab with Cl, CO and an adatom, a finer k-mesh than the energies' moved an energy of adsorption by up to 0.02 eV (1.4%), a wider cell (where the site was the same) by 0.03 eV (2.2%), and more held layers by 0.04 eV (3.0%), where the percentages are of those energies' mean size.", "method": "Plane-wave PAW DFT. rev-vdW-DF2 made the structures and vibrations, from starts that learned potentials proposed, and r²SCAN+rVV10, optB88-vdW and RPBE are single points on those structures. optB88-vdW is close kin to rev-vdW-DF2, so their agreement shows little, and RPBE has no dispersion, so it binds large fragments too weakly. A star marks what is adsorbed. Each fragment is alone in its cell on a clean face, where a film that grows is crowded and rough. Energies are electronic, with no zero-point energy unless they say so. The slab is Cu64, with its lowest 32 atoms held, in a cell of 0.90 nm² by 25 Å, with a dipole correction. Its k-mesh is 2×2 shifted for structures and 4×4 shifted for energies, which are extrapolated from a Gaussian smearing of 0.2 eV. Each energy had a search for lower electronic states. rev-vdW-DF2's also tested for a magnet, and the other methods have spin only where it found one. Free molecules and solids were relaxed in rev-vdW-DF2 too, in cells and meshes of their own, and each method has one cutoff for them and the slab. Atoms count as bonded within 1.22 times the sum of their covalent radii plus 0.1 Å, and hollows of different stacking aren't told apart. Wavenumbers are with the slab held still, so by the reduced mass the stretch of a bond to one of its atoms is too low, by up to about half where that atom is much the lighter.", "search": "The learned potential PET-MAD relaxed 112 starts, which were made by docking it at random sites. It then tried 64 changes to the lowest. Another learned potential relaxed 144 more starts. DFT relaxed 4 of the proposed structures.", "known_errors": ["Against 9 binding energies of H, O and small molecules on Ru, Rh and Ir, derived from measurements, the mean absolute error was 0.33 eV (29% of the mean size) in rev-vdW-DF2, 0.49 (43%) in r²SCAN+rVV10, 0.33 (29%) in optB88-vdW and 0.29 (25%) in RPBE. In rev-vdW-DF2, all of them were too strong. RPBE's error is mostly that of NH₃ and two alkanes, which it binds too weakly or not at all. In rev-vdW-DF2, 7 differences between them of over 0.2 eV (0.61 on average) were 25% off, and 100% had the right sign. So rev-vdW-DF2 missed our pass mark (0.2 eV and 25%, with differences under 50% off and 85% right in sign). Trends between faces are barely tested. No measured case had a halogen, a precursor or a large ligand, or was on Mo or a compound.", "A random 75 early fragments were searched again, about three times as hard and from another seed. In rev-vdW-DF2 that found a state over 0.1 eV lower (3% of a mean formation energy) in 6 of them, by at most 0.8 eV. The larger ones among them had had about 50 to 65 starts on PET-MAD, where later ones have 112."], "adsorption_energy_eV": {"reaction": "CH2CHOH(g) → CH2CHOH*", "rev-vdW-DF2": -0.49, "r²SCAN+rVV10": -0.7, "optB88-vdW": -0.52, "RPBE": 0.23, "range": "0.93 eV, 192% of their mean size (0.21 eV without RPBE)", "signs": "differ, but only by RPBE's"}, "formation_energy_eV": {"reaction": "2 CH4(g) + H2O(g) → CH2CHOH* + 3 H2(g)", "rev-vdW-DF2": 2.47, "r²SCAN+rVV10": 2.58, "optB88-vdW": 2.39, "RPBE": 3.39, "range": "1.00 eV, 37% of their mean size (0.19 eV without RPBE)", "signs": "agree"}, "desorption": {"about": "Whole, by detailed balance with an ideal gas, assuming that every collision sticks with no barrier, on 15 sites a nm². It may react sooner. The adsorbate's atoms vibrate harmonically on a rigid slab, with imaginary modes and those under 50 cm⁻¹ raised to that, which understates the entropy of what is loosely bound.", "°C": [200, 300, 400], "rev-vdW-DF2_zero_point_change_on_adsorbing_eV": 0.03, "free_energy_of_adsorption_at_10_Pa_eV": {"rev-vdW-DF2": [0.7, 0.93, 1.16], "r²SCAN+rVV10": [0.48, 0.71, 0.95], "optB88-vdW": [0.66, 0.89, 1.12]}, "log10_rate_constant_per_s": {"rev-vdW-DF2": [11.5, 12.2, 12.7], "r²SCAN+rVV10": [9.2, 10.3, 11.1], "optB88-vdW": [11.1, 11.9, 12.4], "range": [2.3, 1.9, 1.6]}, "unbound_at_this_structure_or_too_weakly_bound_for_a_rate_in": ["RPBE"]}, "in_rev-vdW-DF2": {"bonded": "C to 1 Cu", "bonds_to_the_slab_Å": {"C1–Cu(s)": [2.31]}, "own_bonds_Å": {"C1–H2": 1.09, "C1–H3": 1.09, "C1–C4": 1.36, "C4–H5": 1.09, "C4–O6": 1.35, "O6–H7": 0.98}, "bader_charge_e": 0.07, "bader_charges_e": {"C1": -0.11, "H2": 0.05, "H3": 0.06, "C4": 0.53, "H5": 0.08, "O6": -1.09, "H7": 0.56}, "work_function_eV": {"clean": 5.02, "with_it": 4.37}, "d_band_centre_of_the_bonded_atoms_when_clean_eV": -2.44, "largest_move_of_a_slab_atom_Å": 0.17, "wavenumbers_cm-1": "44 59 69 86 175 248 476 505 708 807 917 952 1091 1271 1316 1388 1543 3038 3076 3132 3498", "structure_Å": "C1 0.00 0.00 2.43; H2 0.91 -0.60 2.53; H3 -0.95 -0.52 2.52; C4 0.02 1.35 2.65; H5 -0.90 1.93 2.76; O6 1.11 2.12 2.81; H7 1.92 1.61 2.59; Cu(s) -0.09 0.45 0.17"}, "run_times": ["a search for a fragment's poses with the learned potential PET-MAD (71 atoms): 422 s on 16 vCPUs (AMD EPYC).", "relaxations with a learned potential, and not DFT (71 atoms): 20 s on one shared H100.", "rev-vdW-DF2 relaxation of a slab, 5 runs (64 to 71 atoms): 33 to 368 s each on 16 vCPUs (AMD EPYC, Intel Xeon).", "rev-vdW-DF2 single point on a slab, with a search for lower electronic states, 3 runs (64 to 71 atoms): 22 to 367 s each on 16 vCPUs (AMD EPYC, Intel Xeon).", "r²SCAN+rVV10 single point on a slab, with a search for lower electronic states, 2 runs (64 to 71 atoms): 210 to 245 s each on 16 vCPUs (AMD EPYC, Intel Xeon).", "optB88-vdW single point on a slab, with a search for lower electronic states, 2 runs (64 to 71 atoms): 72 to 73 s each on 16 vCPUs (Intel Xeon).", "RPBE single point on a slab, with a search for lower electronic states, 2 runs (64 to 71 atoms): 50 to 164 s each on 16 vCPUs (AMD EPYC, Intel Xeon).", "rev-vdW-DF2 force constants of an adsorbate by finite differences in the DFT code, 2 runs (71 atoms): 348 to 764 s each on 16 vCPUs (Intel Xeon)."]}